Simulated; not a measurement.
{"material": "amorphous Si₅₈H₄₂ at 1.818 g/cm³", "family": "covalent amorphous films", "design": {"base": "Si", "second": "H", "second_percent": 42, "third": null, "third_percent": 0, "fourth": null, "fourth_percent": 0, "packing": 87}, "nominal_atomic_percent": {"H": 42.0, "Si": 58.0}, "method": "One cell of this glass, which learned potentials quenched from the melt and DFT then relaxed. One cell's values scatter about the glass's. Springs hindered gas molecules from forming while it was hot, and where there is Si they also hinder any O from bonding to C or H. The density is an input. So fast a quench leaves far more dangling bonds than a real film has, and the composition may really crystallise or unmix. VASP then calculated the cells in r²SCAN+rVV10 at one k-point, without spin. A cell counts as relaxed if no force is over 0.15 eV/Å. A learned potential proposes how the ions follow a strain or a field, and directions in which it slides are pinned. That can leave one cell's modulus a fifth too high. The moduli are Voigt's averages, an upper bound. Neighbours are counted within 0.4 Å of the sum of their covalent radii but not across four-membered rings, and their means are over the atoms other than hydrogen. The mean bond length averages each kind of bond's median, and leaves out bonds to hydrogen. The formation energy is from the elements' crystals and molecules, whose runs had their own cutoff and k-meshes, with no correction. The electrons' responses are plain r²SCAN's. The spectrum is of independent electrons on a finer mesh, with the empty bands raised by HSE06's shift. The index is at 633 nm, from ε∞ in a finite field, with that spectrum's dispersion. A defect's absorption can pull a cell's index below √ε∞.", "check_against_measurements": {"summary": "Against measurements on deposited films, at their measured densities, this method's mean error, and its root-mean-square error in a change, were: Young's modulus 15% high and 31% (9 cases, and 4 with no value); index 31% high and 76% (10 cases, and 7 with no value); dielectric constant κ 4% low and 23% (13 cases, and 1 with no value). Over amorphous materials of all sorts, they were 1% high and 2% for 50 bond lengths, and 1% high and 13% for 53 coordination numbers. The index did no better than predicting no change. No formation energy or thermal conductivity was compared.", "properties": {"Young's modulus": {"bar": "missed, with an error in a change of 31%, against a bar of 22% and 143% for predicting no change", "least_change_taken_as_resolved": "37%"}, "dielectric constant κ": {"bar": "missed, with an error in a change of 23%, against a bar of 15% and 40% for predicting no change", "least_change_taken_as_resolved": "27%"}, "mean bond length": {"bar": "missed, with an error in a change of 2.7% among films, against a bar of 2% and 22% for predicting no change", "least_change_taken_as_resolved": "4%"}, "mean coordination number": {"bar": "missed, with an error in a change of 13% (15% among films), against a bar of 10% and 69% for predicting no change", "least_change_taken_as_resolved": "17%"}}, "failed": {"refractive index": "an error in a change of 76%, against a bar of 3.5% and 18% for predicting no change"}}, "atoms_in_the_cell": {"H": 60, "Si": 83}, "density_g_per_cm3": 1.818, "youngs_modulus_gpa": 45.674, "mean_coordination": 3.988, "mean_bond_length_angstrom": 2.344, "formation_energy_ev_per_atom": 0.18, "pressure_gpa": 0.881, "static_dielectric_constant": 10.927, "refractive_index": 3.006, "bulk_modulus_gpa": 31.521, "shear_modulus_gpa": 18.146, "electronic_dielectric_constant": 8.684, "hse06_gap_between_levels_at_gamma_ev": 0.7, "failures": [], "structure_from_the_learned_potential": {"cubic_cell_side_angstrom": 12.975, "positions_angstrom": {"H": [[10.513, 0.103, 9.633], [9.677, 1.73, 2.888], [6.308, 2.891, 0.644], [8.488, 12.923, 8.766], [10.746, 2.738, 1.196], [9.18, 12.464, 6.325], [4.414, 6.359, 3.023], [2.596, 0.335, 4.288], [7.992, 1.801, 6.374], [0.902, 2.387, 12.198], [10.443, 1.835, 7.364], [4.569, 11.792, 7.753], [0.074, 6.197, 10.013], [12.804, 2.026, 1.396], [4.705, 11.698, 5.417], [12.926, 3.431, 3.308], [2.132, 2.163, 6.3], [8.347, 3.097, 9.876], [9.943, 1.342, 5.096], [1.418, 3.569, 1.394], [12.87, 7.576, 8.06], [9.987, 1.967, 12.282], [12.903, 8.536, 6.159], [12.19, 11.676, 8.695], [2.64, 12.439, 0.018], [1.321, 0.237, 0.96], [3.004, 10.257, 8.716], [10.743, 0.106, 3.327], [12.843, 1.973, 8.092], [1.824, 12.34, 9.331], [6.322, 11.702, 0.013], [3.761, 3.611, 1.874], [12.666, 6.581, 1.447], [1.669, 9.23, 4.775], [0.937, 8.413, 10.038], [5.71, 0.699, 6.523], [5.187, 9.29, 7.168], [9.197, 4.122, 4.679], [6.872, 0.739, 4.628], [3.931, 3.708, 6.506], [0.554, 0.467, 6.919], [0.152, 6.254, 5.332], [1.997, 2.65, 4.06], [8.39, 4.017, 7.214], [7.74, 2.857, 2.348], [2.466, 6.171, 6.553], [6.669, 11.646, 6.866], [2.665, 5.246, 2.838], [6.369, 2.896, 7.757], [0.759, 9.978, 7.921], [2.944, 2.069, 0.273], [5.165, 3.325, 4.345], [11.557, 3.513, 9.332], [1.011, 5.403, 7.799], [12.689, 0.43, 11.523], [4.482, 2.774, 11.53], [11.04, 5.756, 7.962], [4.422, 1.518, 2.526], [2.1, 11.769, 7.07], [12.069, 4.046, 11.409]], "Si": [[7.065, 0.084, 3.306], [12.759, 6.747, 12.942], [7.356, 3.101, 6.667], [4.104, 1.511, 8.748], [7.365, 5.517, 3.386], [0.133, 6.475, 3.85], [12.741, 7.567, 9.527], [8.966, 7.079, 0.38], [2.872, 9.162, 5.673], [9.163, 10.441, 1.584], [10.599, 6.111, 6.577], [2.55, 0.426, 10.096], [12.899, 2.888, 9.25], [11.8, 8.86, 12.632], [9.643, 11.277, 5.556], [5.771, 12.645, 7.594], [3.432, 5.162, 9.933], [6.157, 8.638, 2.002], [12.648, 10.422, 3.304], [5.909, 7.173, 11.25], [5.602, 6.176, 5.99], [9.665, 9.907, 9.264], [2.763, 3.442, 0.793], [6.24, 4.173, 4.933], [11.479, 8.183, 5.913], [10.708, 4.209, 1.29], [1.672, 4.333, 8.597], [4.257, 10.115, 11.919], [1.471, 1.269, 4.019], [8.66, 7.396, 6.698], [9.583, 6.382, 11.186], [9.804, 9.42, 6.972], [2.134, 10.361, 7.525], [2.505, 8.209, 1.792], [11.632, 12.368, 2.365], [7.206, 12.585, 9.451], [5.723, 8.686, 8.427], [7.47, 5.838, 10.11], [11.915, 11.681, 5.045], [7.158, 1.02, 11.388], [3.618, 12.34, 11.875], [10.345, 12.085, 0.428], [6.454, 9.418, 11.551], [2.959, 2.893, 7.289], [4.453, 10.491, 4.581], [11.107, 11.719, 9.714], [12.072, 11.681, 11.862], [8.424, 1.56, 2.124], [2.535, 8.741, 11.217], [5.337, 5.726, 12.967], [1.526, 10.343, 1.864], [9.019, 0.985, 12.85], [7.736, 9.059, 0.428], [10.606, 4.237, 5.159], [10.908, 2.053, 5.969], [10.448, 8.503, 1.56], [7.302, 10.197, 9.572], [5.631, 6.426, 2.17], [0.79, 10.212, 12.501], [5.034, 0.222, 2.124], [3.374, 6.883, 5.62], [2.047, 7.091, 12.774], [3.623, 11.343, 2.54], [2.418, 6.571, 3.463], [7.135, 3.454, 10.684], [8.211, 11.057, 3.666], [5.611, 0.051, 12.831], [10.775, 8.284, 10.542], [6.873, 6.71, 7.97], [7.298, 7.39, 4.844], [11.945, 4.549, 3.261], [4.069, 7.506, 9.795], [0.701, 1.568, 10.983], [4.277, 9.599, 1.199], [6.952, 4.065, 12.964], [3.206, 5.169, 12.276], [6.557, 9.477, 4.092], [11.326, 5.078, 12.173], [12.84, 0.759, 5.643], [0.437, 0.823, 1.99], [11.67, 8.302, 3.555], [4.841, 3.218, 10.143], [8.544, 5.042, 1.437]]}}, "structure_relaxed_by_dft": {"cubic_cell_side_angstrom": 12.975, "positions_angstrom": {"H": [[10.526, 0.076, 9.842], [9.827, 1.379, 2.829], [6.354, 2.863, 0.711], [8.521, 12.892, 8.82], [10.691, 2.772, 1.199], [9.104, 12.528, 6.338], [4.459, 6.29, 3.071], [2.516, 0.319, 4.32], [8.0, 1.822, 6.422], [1.002, 2.618, 12.135], [10.403, 1.929, 7.373], [4.616, 11.694, 7.788], [0.171, 6.248, 10.018], [12.693, 2.027, 1.41], [4.69, 11.677, 5.436], [12.927, 3.455, 3.29], [2.135, 1.981, 6.39], [8.423, 3.051, 9.956], [9.876, 1.425, 5.088], [1.471, 3.478, 1.397], [12.932, 7.643, 8.054], [9.972, 1.936, 12.268], [12.912, 8.577, 6.123], [12.177, 11.655, 8.788], [2.612, 12.366, 0.08], [1.409, 0.382, 0.956], [2.926, 10.255, 8.729], [11.002, 12.845, 3.502], [12.848, 1.937, 8.099], [1.748, 12.405, 9.396], [6.224, 11.618, 0.205], [3.825, 3.625, 1.865], [12.58, 6.699, 1.43], [1.663, 9.208, 4.754], [0.916, 8.526, 10.043], [5.685, 0.639, 6.523], [5.148, 9.269, 7.118], [9.178, 4.204, 4.653], [6.862, 0.804, 4.652], [3.961, 3.53, 6.403], [0.396, 0.314, 6.898], [0.128, 6.25, 5.356], [2.019, 2.694, 4.096], [8.339, 4.084, 7.201], [8.071, 2.883, 2.414], [2.439, 6.17, 6.555], [6.734, 11.579, 6.864], [2.672, 5.202, 2.87], [6.319, 2.921, 7.759], [0.698, 10.145, 7.81], [3.053, 2.03, 0.253], [5.173, 3.293, 4.286], [11.62, 3.595, 9.275], [1.067, 5.424, 7.749], [12.597, 0.74, 11.563], [4.521, 2.796, 11.571], [11.046, 5.781, 7.953], [4.345, 1.548, 2.558], [2.215, 11.843, 7.024], [12.105, 4.132, 11.358]], "Si": [[7.019, 0.151, 3.319], [12.754, 6.79, 12.921], [7.327, 3.117, 6.68], [4.142, 1.453, 8.793], [7.379, 5.5, 3.358], [0.166, 6.486, 3.87], [12.789, 7.605, 9.526], [8.948, 7.116, 0.354], [2.851, 9.154, 5.68], [9.115, 10.426, 1.637], [10.611, 6.15, 6.568], [2.505, 0.484, 10.147], [12.945, 2.921, 9.207], [11.754, 8.909, 12.604], [9.517, 11.333, 5.549], [5.791, 12.586, 7.601], [3.469, 5.101, 9.885], [6.145, 8.613, 1.998], [12.685, 10.384, 3.327], [5.893, 7.178, 11.254], [5.597, 6.142, 6.007], [9.617, 9.878, 9.236], [2.825, 3.396, 0.784], [6.228, 4.15, 4.902], [11.48, 8.216, 5.905], [10.701, 4.254, 1.265], [1.72, 4.316, 8.508], [4.256, 10.141, 11.899], [1.446, 1.325, 4.052], [8.659, 7.426, 6.648], [9.558, 6.396, 11.165], [9.805, 9.459, 6.934], [2.124, 10.434, 7.493], [2.543, 8.174, 1.794], [11.782, 12.231, 2.199], [7.207, 12.552, 9.454], [5.7, 8.689, 8.384], [7.454, 5.856, 10.085], [11.697, 11.919, 4.762], [7.097, 0.949, 11.394], [3.568, 12.351, 11.906], [10.257, 12.073, 0.467], [6.444, 9.427, 11.525], [2.997, 2.8, 7.285], [4.444, 10.472, 4.595], [11.067, 11.665, 9.785], [11.931, 11.301, 11.949], [8.519, 1.492, 2.122], [2.623, 8.667, 11.235], [5.332, 5.706, 12.957], [1.569, 10.305, 1.927], [8.971, 0.963, 12.813], [7.706, 9.08, 0.408], [10.594, 4.3, 5.124], [10.854, 2.127, 5.969], [10.434, 8.501, 1.563], [7.264, 10.18, 9.529], [5.622, 6.401, 2.156], [0.919, 10.225, 12.54], [4.991, 0.275, 2.132], [3.373, 6.872, 5.639], [2.055, 7.048, 12.794], [3.644, 11.343, 2.555], [2.454, 6.546, 3.47], [7.177, 3.491, 10.671], [8.109, 11.085, 3.67], [5.592, 12.96, 12.875], [10.766, 8.26, 10.492], [6.897, 6.744, 7.957], [7.261, 7.351, 4.824], [11.955, 4.586, 3.23], [4.077, 7.449, 9.745], [0.684, 1.677, 11.031], [4.291, 9.613, 1.181], [6.946, 4.027, 12.945], [3.2, 5.126, 12.248], [6.517, 9.449, 4.101], [11.313, 5.115, 12.137], [12.776, 0.826, 5.639], [0.459, 0.879, 1.982], [11.682, 8.294, 3.545], [4.899, 3.179, 10.165], [8.527, 5.067, 1.388]]}}, "run_times": ["melt and quenches on learned NEPs in LAMMPS, and an anneal on PET-MAD-S 1.6, 6 runs (142 to 143 atoms): 5,023 to 6,261 s each on 4 vCPUs (AMD EPYC).", "r²SCAN+rVV10 relaxation in VASP, 6 runs (142 to 143 atoms): 324 to 742 s each on 16 vCPUs (AMD EPYC, Intel Xeon).", "r²SCAN response to a field in VASP, 4 runs (143 atoms): 467 to 2,133 s each on 16 vCPUs (AMD EPYC, Intel Xeon).", "r²SCAN+rVV10 force constants in VASP, 4 runs (143 atoms): 679 to 1,738 s each on 16 vCPUs (AMD EPYC).", "r²SCAN+rVV10 elastic constants in VASP, 6 runs (142 to 143 atoms): 483 to 1,481 s each on 16 vCPUs (AMD EPYC, Intel Xeon).", "HSE06 levels in VASP, 4 runs (143 atoms): 92 to 120 s each on 16 vCPUs (AMD EPYC).", "r²SCAN optical spectrum in VASP, 4 runs (143 atoms): 398 to 593 s each on 16 vCPUs (AMD EPYC)."]}